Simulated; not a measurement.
{"step": "TiO(CH3CH(CH3)O)3* → TiO(CH3CH(CH3)O)2* + CH3CH(CH3)O*", "face": "TiN(100)", "about": "Part of a network of reactions for the thermal atomic layer deposition of TiN on itself. The slab was cut from the crystal at rev-vdW-DF2's lattice (a = 4.230 Å), and is 6.4 Å thick, with its lowest 50% of atoms held and N and Ti outermost. In rev-vdW-DF2 it had the lowest surface energy of 6 endings with the film's own formula, of 6 low-index faces that aren't polar, each in its smallest cell. In rev-vdW-DF2's tests of this slab with Cl, CO and an adatom, a finer k-mesh than the energies' moved an energy of adsorption by up to 0.03 eV (1.4%), a wider cell (where the site was the same) by 0.010 eV (0.5%), and more held layers by 0.12 eV (6.2%), where the percentages are of those energies' mean size. Its low work function can bring the program's warning of density in the vacuum, but 7.5 Å more vacuum moved the energies of NH₃, NH₂ and Br by under 0.001 eV (0.1% of their binding). Vibrations are taken on a rigid slab, so by the reduced mass the stretch of a bond to one of its N, other than H's, can be a quarter or more too low.", "method": "Plane-wave PAW DFT in our DFT code. rev-vdW-DF2 made the structures and vibrations, from starts that learned potentials proposed, and r²SCAN+rVV10, optB88-vdW and RPBE are single points on those structures. optB88-vdW is close kin to rev-vdW-DF2, so their agreement shows little, and RPBE has no dispersion, so it binds large fragments too weakly. A star marks what is adsorbed. Each fragment is alone in its cell on a clean face, where a film that grows is crowded and rough. Energies are electronic, with no zero-point energy unless they say so. The slab is Ti60N60, with its lowest 60 atoms held, in a cell of 1.34 nm² by 25 Å, with a dipole correction. Its k-mesh is 2×2 shifted for structures and 2×2 shifted for energies, which are extrapolated from a Gaussian smearing of 0.2 eV. Each energy had a search for lower electronic states. rev-vdW-DF2's also tested for a magnet, and the other methods have spin only where it found one. Wavenumbers are with the slab held still, so by the reduced mass the stretch of a bond to one of its atoms is too low, by up to about half where that atom is much the lighter. Reactants and products are each at their lowest found, and apart, from runs that aren't among those timed here. Atoms count as bonded within 1.22 times the sum of their covalent radii plus 0.1 Å, and hollows of different stacking aren't told apart.", "search": "The learned potential PET-MAD began 18 scans and 40 guesses with the bonds half made, and refined the lowest, which it also tried at 24 other places. Another learned potential climbed from 32 copies of the lowest tops. DFT tried 3 of the lowest paths, and a lower one may exist. Moves between sites and conformers are taken to be faster than the step. One calculator jumped between all these structures, which is the likely cause of any warning on its trajectory's energy.", "known_errors": ["Against 15 barriers of small molecules on Ru, Rh, Ir and NiAl, derived from measurements (three are those of functionals that match molecular beams, one of them RPBE), the mean absolute error was 0.41 eV (46% of the mean size) in rev-vdW-DF2, 0.50 (55%) in r²SCAN+rVV10, 0.35 (39%) in optB88-vdW and 0.16 (18%) in RPBE. On average rev-vdW-DF2 put the 7 from the gas 0.56 eV (77%) too low, the 5 splittings on the surface 0.29 eV (31%) too low and the 3 recombinations 0.28 eV (22%) too high. In rev-vdW-DF2, 29 differences between them of over 0.2 eV (0.87 on average) were 58% off, and 86% had the right sign. So rev-vdW-DF2 missed our pass mark (0.2 eV and 25%, with differences under 50% off and 85% right in sign). RPBE met it. Trends between faces are barely tested. No measured case had a halogen, a precursor or a large ligand, or was on Mo or a silicide.", "In all 26 whole reactions that were checked against tabulated enthalpies (of metal halides, carbonyls and RuO₄), all four methods put the way from the gaseous precursor to the film too far uphill, by a mean 1.6 to 1.9 eV a molecule (47% to 57% of the mean size). Their spread doesn't show this error, and how it's shared among the steps is unknown.", "A random 162 steps were searched again on PET-MAD alone, about three times as hard and from another seed. In rev-vdW-DF2 its top was over 0.1 eV lower (about 14% of a typical barrier) in 24, and that much higher in 11. Only 10 of the lower ones were converged saddles that lead to the products, and those were at most 0.5 eV lower.", "As a test of the program alone, VASP made r²SCAN+rVV10 single points on the same structures for 1099 steps of smaller fragments without spin. Its barriers differed from our DFT code's by a mean 0.004 eV (0.6% of their mean size), and by at most 0.03."], "outcome": "The top is a saddle that was converged on DFT's forces, with a negative curvature along its mode. DFT relaxations from its two sides gave the structures before and after it. Those could stop at 0.05 eV/Å, so either may be a shelf and no true minimum.", "top_above_the_reactants_eV": {"rev-vdW-DF2": 1.43, "r²SCAN+rVV10": 1.54, "optB88-vdW": 1.42, "RPBE": 1.35, "range": "0.19 eV, 13% of their mean size (0.12 eV without RPBE)"}, "reaction_energy_eV": {"rev-vdW-DF2": 0.92, "r²SCAN+rVV10": 1.03, "optB88-vdW": 0.98, "RPBE": 0.32, "range": "0.71 eV, 87% of their mean size (0.11 eV without RPBE)", "signs": "agree"}, "rates": {"about": "By transition-state theory, at kT/h over the highest in free energy of the top and the two sides, with no tunnelling, diffusion or count of equivalent paths. Where two fragments meet, a constant is per site, and is to be multiplied by both coverages. The adsorbate's atoms vibrate harmonically on a rigid slab, with imaginary modes and those under 50 cm⁻¹ raised to that, which understates the entropy of what is loosely bound.", "°C": [200, 300, 400], "forward": {"rev-vdW-DF2_zero_point_change_to_the_top_eV": -0.03, "rev-vdW-DF2_prefactor_over_the_top_at_300_°C_per_s": "6.0e+12", "log10_rate_constant_per_s": {"rev-vdW-DF2": [-2.2, 0.4, 2.3], "r²SCAN+rVV10": [-3.4, -0.5, 1.5], "optB88-vdW": [-2.1, 0.5, 2.3], "RPBE": [-1.4, 1.1, 2.9], "range": [2.0, 1.6, 1.4], "range_without_RPBE": [1.3, 1.0, 0.8]}}, "backward": {"rev-vdW-DF2_zero_point_change_to_the_top_eV": -0.01, "rev-vdW-DF2_prefactor_over_the_top_at_300_°C_per_s": "3.9e+11", "log10_rate_constant_per_s": {"rev-vdW-DF2": [6.2, 7.1, 7.8], "r²SCAN+rVV10": [6.2, 7.1, 7.8], "optB88-vdW": [6.9, 7.7, 8.3], "RPBE": [0.7, 2.6, 3.9], "range": [6.2, 5.1, 4.4], "range_without_RPBE": [0.7, 0.6, 0.5]}}}, "in_rev-vdW-DF2": {"apart": {"TiO(CH3CH(CH3)O)3*": "Ti to 1 N and 4 Ti; O to 1 Ti (×4)", "TiO(CH3CH(CH3)O)2*": "Ti to 1 N and 4 Ti; O to 1 Ti (×3)", "CH3CH(CH3)O*": "O to 1 Ti"}, "along_the_path": {"before": {"eV_against_the_top_on_the_structures_mesh": -1.41, "parting_Ti1–O34_Å": 2.06, "bonded": "Ti to 1 N and 4 Ti; O to 1 Ti (×4)"}, "top": {"eV_against_the_top_on_the_structures_mesh": 0.0, "parting_Ti1–O34_Å": 3.6, "bonded": "Ti to 1 N and 4 Ti; O to 1 Ti (×3); O to 2 Ti"}, "after": {"eV_against_the_top_on_the_structures_mesh": -0.67, "parting_Ti1–O34_Å": 4.99, "bonded": "Ti to 1 N and 4 Ti; O to 1 Ti (×4)"}}, "at_the_top": {"bonds_to_the_slab_Å": {"Ti1–N(s)": [1.93], "Ti1–Ti(s)": [2.75, 2.93, 2.96, 3.24], "O12–Ti(s)": [2.12], "O23–Ti(s)": [2.19], "O34–Ti(s)": [2.27, 2.28], "O35–Ti(s)": [2.0]}, "own_bonds_Å": {"C2–C6": 1.52, "C6–C8": 1.53, "Ti1–O12": 1.97, "C6–O12": 1.43, "C13–C17": 1.53, "C17–C19": 1.52, "Ti1–O23": 1.97, "C17–O23": 1.44, "C24–C28": 1.53, "C28–C30": 1.54, "C28–O34": 1.41, "Ti1–O35": 1.75}, "bader_charge_e": -1.25, "bader_charges_e": {"Ti1": 1.88, "C2": 0.02, "C6": 0.53, "C8": 0.0, "O12": -1.18, "C13": 0.01, "C17": 0.52, "C19": 0.02, "O23": -1.18, "C24": 0.01, "C28": 0.56, "C30": -0.01, "O34": -1.14, "O35": -1.06}, "work_function_eV": {"clean": 3.18, "with_it": 2.89}, "d_band_centre_of_the_bonded_atoms_when_clean_eV": 0.79, "largest_move_of_a_slab_atom_Å": 0.21, "wavenumbers_cm-1": "20i 22 52 58 63 75 81 85 90 114 133 139 154 166 172 192 204 222 233 244 258 267 268 278 295 308 333 340 374 388 409 434 444 453 487 508 523 565 750 799 818 824 886 889 895 898 905 914 930 932 949 1094 1098 1100 1105 1115 1117 1132 1144 1151 1296 1298 1302 1303 1311 1323 1325 1327 1332 1344 1347 1349 1410 1418 1421 1426 1430 1434 1435 1437 1439 1450 1454 1456 2744 2839 2844 2894 2901 2912 2915 2918 2927 2962 2977 2978 2981 2984 2985 2993 2997 3008 3019 3023 3023", "structure_Å": "Ti1 0.00 0.00 1.97; C2 3.24 2.38 3.24; H3 3.67 1.37 3.30; H4 3.66 2.88 2.35; H5 3.56 2.97 4.12; C6 1.72 2.31 3.16; H7 1.32 3.32 2.92; C8 1.09 1.82 4.46; H9 0.00 1.77 4.35; H10 1.49 0.82 4.71; H11 1.32 2.49 5.29; O12 1.34 1.43 2.10; C13 -2.81 -2.25 3.14; H14 -3.33 -2.51 4.07; H15 -3.04 -1.21 2.86; H16 -3.19 -2.94 2.36; C17 -1.30 -2.44 3.29; H18 -0.98 -1.89 4.21; C19 -0.91 -3.91 3.45; H20 -1.23 -4.47 2.56; H21 0.17 -4.02 3.57; H22 -1.41 -4.35 4.33; O23 -0.58 -1.87 2.19; C24 5.15 -1.55 3.40; H25 5.52 -0.51 3.44; H26 5.30 -2.01 4.38; H27 5.77 -2.09 2.66; C28 3.68 -1.58 2.98; H29 3.10 -1.06 3.77; C30 3.15 -3.03 2.94; H31 3.14 -3.46 3.95; H32 3.79 -3.67 2.31; H33 2.12 -3.04 2.54; O34 3.49 -0.87 1.77; O35 -1.52 0.86 2.01; Ti(s) -1.69 0.95 0.02; Ti(s) 1.37 1.68 0.00; Ti(s) -0.84 -2.07 0.02; Ti(s) 2.19 -1.31 -0.03; N(s) 0.25 -0.18 0.06; Ti(s) 4.90 -0.56 0.00"}}, "notes": ["Whatever has over nine atoms other than H is in a wider cell than the rest. Each energy is taken against its own cell's clean slab."], "run_times": ["a search for a fragment's poses with the learned potential PET-MAD (155 atoms): 1,469 s on 16 vCPUs (Intel Xeon).", "a search for a step's saddles with the learned potential PET-MAD (155 atoms): 3,402 s on 16 vCPUs (Intel Xeon).", "rev-vdW-DF2 search for a saddle and its ends in our DFT code, with the learned potential PET-MAD choosing the steps (155 atoms): 2,953 s on 16 vCPUs (Intel Xeon).", "rev-vdW-DF2 relaxation of a slab in our DFT code (120 atoms): 53 s on 16 vCPUs (AMD EPYC).", "rev-vdW-DF2 single point on a slab in our DFT code, with a search for lower electronic states, 3 runs (120 to 155 atoms): 85 to 949 s each on 16 vCPUs (AMD EPYC, Intel Xeon).", "r²SCAN+rVV10 single point on a slab in our DFT code, with a search for lower electronic states, 2 runs (120 to 155 atoms): 198 to 297 s each on 16 vCPUs (AMD EPYC, Intel Xeon).", "optB88-vdW single point on a slab in our DFT code, with a search for lower electronic states, 2 runs (120 to 155 atoms): 45 to 63 s each on 16 vCPUs (AMD EPYC).", "RPBE single point on a slab in our DFT code, with a search for lower electronic states, 2 runs (120 to 155 atoms): 45 to 56 s each on 16 vCPUs (AMD EPYC, Intel Xeon).", "searches for saddles and their ends with a learned potential, and not DFT (155 atoms): 27 s on one shared H100.", "rev-vdW-DF2 force constants of an adsorbate by finite differences in our DFT code, 6 runs (155 atoms): 716 to 2,958 s each on 16 vCPUs (AMD EPYC, Intel Xeon)."]}